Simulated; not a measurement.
{"formula": "AgNO3", "space_group": "R3m", "property": "Pockels effect", "method": {"name": "r²SCAN perturbation theory for χ⁽²⁾, the Raman tensors, the Born charges and the vibrations at Γ, in a clamped cell at 0 K and at low optical frequency", "program": "The DFT code, with our own scripts for combining those by Veithen, Gonze and Ghosez's formula", "known_error": "In our tests of χ⁽²⁾, from which the electrons' part follows, on 17 crystals with gaps over 1.5 eV in r²SCAN, a main entry was typically 15% from the one measured with infrared light and at worst 3 times it, in NaNO₂, and small entries were far rougher."}, "notes": ["The electrons' response keeps r²SCAN's own gap, which is about 2.1 eV on its k-mesh, though a mesh can miss the band edges. The electrons' part of r doesn't rest on the vibrations, and is given for its own best directions.", "The remaining notes are on the crystal's structure and ground state.", "A real form can lie above another if it is made at high pressure or temperature. DFT can also misrank two forms, as r²SCAN puts rutile above anatase, and hcp Co above bcc.", "r²SCAN puts Cu's and Ag's filled d levels too high, so such a compound's gap is typically 0.8 to 1.5 eV too narrow, and can close."], "values": {"largest_r_pm_per_V": null, "largest_n3r_pm_per_V": null, "largest_n3r_over_the_permittivity_along_the_field_pm_per_V": null, "largest_electrons_part_pm_per_V": 2.91, "refractive_indices_for_light_polarised": {"across c": 1.919, "along c": 1.588}}, "measured": ["Measured on AgNO3 (Pbca): refractive index 1.729 (at 589 nm).", "Measured on AgNO3 (Pbca): refractive index 1.744 (293 K).", "Measured on AgNO3 (Pbca): refractive index 1.74 (at 589 nm, single value)."], "structure": {"cell": {"a": 5.087, "c": 8.172}, "sites": [["Ag", "3a", 0, 0, 0], ["N", "3a", 0, 0, 0.4203], ["O", "9b", 0.1423, 0.8577, 0.4179]], "relaxed_in": "r²SCAN", "starting_structure": "a calculated one from the Materials Project"}, "ground_state": {"method": "r²SCAN", "program": "dft", "energy_above_hull_meV_per_atom": 24, "magnetic_order": "none"}, "notes_on_the_results": {"notes": ["No r is given. A vibration at Γ is imaginary, at 132i cm⁻¹, so in r²SCAN the crystal would distort, unless zero-point motion or heat holds it. The ions' response is given only at a minimum. That vibration's kinetic energy is 100% O. Moving the atoms along the vibration at 132i cm⁻¹ would lower the space group to R3.", "The remaining notes are on the crystal's structure and ground state.", "The crystal lies 24 meV per atom above another structure of this formula, one from the Materials Project in space group Pbca."]}, "run_times": {"this_property": ["r²SCAN DFPT Raman tensors and χ⁽²⁾ with their ground state (5 atoms, 6×6×6 k-mesh, further k-points of its own for the field's response): 17 s on 16 vCPUs (AMD EPYC).", "r²SCAN DFPT Γ-point phonons, permittivity and Born charges with their ground state (5 atoms, 7×7×7 k-mesh, further k-points of its own for the field's response): 12 s on 16 vCPUs (AMD EPYC).", "Together these used 7.7 vCPU-minutes."]}}